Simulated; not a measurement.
{"formula": "SrPt3Ga2", "space_group": "P6/mmm", "property": "relaxed structure and formation energy", "method": {"name": "r²SCAN", "program": "our DFT code", "known_error": "On alloys and other crystals with few anions or none in our tests, it missed measured formation enthalpies by 0.05 eV per atom and volumes by 1.5% on average. Its competing phases and elements may have used any of our builds. Put on one zero, their energies agreed within 0.13 meV per atom in nine of ten, but about one magnetic run in fifty ended in another state."}, "notes": ["A learned potential took the relaxation's first steps, and DFT finished it. No distortion of lower symmetry was looked for, except any that an order of spins or orbitals brings, so the crystal may be unstable against one.", "The values with spin–orbit coupling rest on a further run, with no atom moved. All the others leave it out. In our tests on six compounds, our DFT code and VASP differed by 0.01 eV per atom on average in the coupling's effect on the formation energy.", "The hull is built from a list of measured and predicted phases of these elements, in the same method. Most of those were relaxed by a learned potential and then loosely by DFT, which in a few left the potential's cell as it was.", "In our tests the cohesive energies of 22 transition metals missed by 0.4 eV per atom on average, and a compound carries its elements' errors in proportion.", "The states at the Fermi level are averaged over about 0.1 eV.", "The formation energy is relative to fcc Sr (ferromagnetic in r²SCAN, unlike the real metal; the moments lower that metal by about 8 meV per Sr atom), fcc Pt and α-Ga.", "Our list of phases has no other structure of this formula, so none was compared."], "values": {"formation_energy_eV_per_atom": -0.948, "energy_above_hull_meV_per_atom": 0, "cohesive_energy_eV_per_atom": 5.03, "band_gap_eV": 0.0, "states_at_fermi_level_per_eV_per_atom": 0.21, "unenhanced_sommerfeld_coefficient_mJ_per_K2_per_mol_of_atoms": 0.49, "density_g_per_cm3": 12.24, "volume_Å3_per_atom": 18.37, "magnetic_order": "none", "formation_energy_with_spin_orbit_eV_per_atom": -0.915, "band_gap_with_spin_orbit_eV": 0.0, "states_at_fermi_level_with_spin_orbit_per_eV_per_atom": 0.2, "dimensions_of_bonding": 3, "is_polar": false, "nearest_neighbours_Å": {"Pt–Ga": 2.56, "Sr–Ga": 3.28}, "neighbours": {"Sr": "6 Ga at 3.28 Å, 12 Pt at 3.46 Å and 2 Sr at 3.94 Å", "Pt": "4 Ga at 2.56 Å, 4 Pt at 2.84 Å and 4 Sr at 3.46 Å", "Ga": "6 Pt at 2.56 Å, 3 Sr at 3.28 Å and 3 Ga at 3.28 Å"}, "lowest_mixture_of_other_formulas": [{"formula": "Sr2Pt5Ga4", "space_group": "Fmmm", "share_of_atoms": 0.611, "formation_energy_eV_per_atom": -0.919, "structure_is_from": "Alexandria"}, {"formula": "SrPt6Ga4", "space_group": "P-6m2", "share_of_atoms": 0.306, "formation_energy_eV_per_atom": -0.797, "structure_is_from": "Alexandria"}, {"formula": "SrPt2", "space_group": "Fd-3m", "share_of_atoms": 0.083, "formation_energy_eV_per_atom": -0.946, "structure_is_from": "the Materials Project"}], "energy_above_that_mixture_meV_per_atom": -64}, "structure": {"cell": {"a": 5.681, "c": 3.943}, "sites": [["Sr", "1a", 0, 0, 0], ["Pt", "3g", 0.5, 0, 0.5], ["Ga", "2c", "1/3", "2/3", 0]], "relaxed_in": "r²SCAN", "before_relaxation": {"source": "a calculated one from the Open Quantum Materials Database", "space_group": "P6/mmm", "cell": {"a": 5.718, "c": 3.99}, "sites": [["Sr", "1a", 0, 0, 0], ["Pt", "3g", 0.5, 0, 0.5], ["Ga", "2c", "1/3", "2/3", 0]]}}, "notes_on_the_results": {"notes": ["The relaxed crystal is itself among the listed phases, one built by analogy with a form of SrPt₃Al₂.", "No lower state came from starting with parallel spins."]}, "run_times": {"relaxation_and_ground_state": ["The learned potential PET-MAD, first guess at the structure, which DFT may not use (6 atoms): 18 s on 4 vCPUs (Intel Xeon).", "Our DFT code, r²SCAN single point, 5 runs (6 atoms): from 6 s (324 k-points, light settings) to 11 s (1,053 k-points) on 4 vCPUs (AMD EPYC), summing to 40 s.", "Our DFT code, r²SCAN relaxation (6 atoms, 490 k-points, 4 steps): 11 s on 4 vCPUs (AMD EPYC).", "Our DFT code, r²SCAN relaxation (6 atoms, 1,053 k-points, 4 steps): 9 s on 16 vCPUs (AMD EPYC).", "Our DFT code, r²SCAN single point with band energies (6 atoms, 490 k-points, bands at 185 k-points): 11 s on 4 vCPUs (AMD EPYC).", "Our DFT code, r²SCAN single point with density of states (6 atoms, 200 k-points, 1,600-point k-mesh for the density of states): 11 s on 4 vCPUs (AMD EPYC).", "Our DFT code, r²SCAN+SOC single point with density of states (6 atoms, 200 k-points, 1,600-point k-mesh for the density of states): 14 s on 16 vCPUs (AMD EPYC).", "Together these used 12 vCPU-minutes."]}}